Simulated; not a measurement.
{"material": "amorphous Ga₀.₆Si₀.₄O₁.₄₆N₀.₁₆ on GaN", "family": "amorphous insulators on GaN and silicon carbide", "design": {"channel": "GaN", "host": "Ga", "guest": "Si", "share": 0.4, "nitrogen": 0.1}, "what": "one periodic stack of amorphous Ga₀.₆Si₀.₄O₁.₄₆N₀.₁₆ and GaN(0001), with two interfaces", "formula": "Ga150H18N130O79Si20", "method": "Quenched from the melt with the learned potential PET-MAD, and partly relaxed in r²SCAN with the channel's inner planes held. The barriers use this stack's line-up, HSE06 edges for the channel, and dielectric-dependent PBE0 edges for the vibrating glass. The channel is two mirrored halves, whose backs are capped with hydrogen and face each other across a gap.", "check_against_measurements": {"summary": "Barriers for holes were compared with 18 photoemission values from three groups, mostly of simple oxides on GaN. A change of insulator within one group's values was 0.63 eV off, against 1.03 eV for predicting no change, but among the metal oxides alone it was hardly better than predicting no change. Barriers for electrons failed the same check (1.6 eV off, no better than no change), and oxynitrides, the interface's own dipole and the other properties are unchecked.", "properties": {"barrier for holes": {"bar": "missed, with an error in a change of 0.63 eV, where 0.5 was allowed and predicting no change gives 1.03", "least_change_taken_as_resolved": "0.65 eV"}}, "failed": {"barrier for electrons": "an error in a change of 1.63 eV, against a bar of 0.50 and 1.60 for predicting no change"}}, "known_limit": "Against 12 measured cases on GaN and SiC, ten of this method's conduction edges were within about 0.8 eV, as often high as low. MgO's was about 3 eV too low, and that of an oxide of Al and Ti 1.5 eV too high. So a change in the barrier for electrons between insulators was no better than predicting none.", "caveats": ["By our own rule, a cell is partly crystallised if its cations' strongest Bragg peak is over half a perfect crystal's. Glassy ones have 0.15 to 0.4 of it, and some lie between.", "The hybrid's gaps of these glasses can miss those of real films by about 2 eV either way. Silica's is 9.9 eV against a measured 8.9 (Afanas'ev and Stesmans, 2000), and MgO's barriers on GaN are 2.3 eV for holes and 0.1 for electrons, against a measured 1.2 and 2.8 (Supardan and colleagues, 2019)."], "against_photoemission": "This very pair wasn't compared. In the check's Ga₂O₃ on GaN, the insulator's conduction edge over the channel's valence edge is 0.38 eV below one group's measured value, and the barrier for holes is within 0.1 eV of one group's measured value. Nitrogen moves the valence edge, and this design may miss by another amount.", "quench_ps": 14.1, "partly_crystallised": false, "strongest_bragg_peak_of_the_cations": 0.185, "barriers_ev": {"electrons": 2.255, "holes": 0.301}, "r2scan_gap_at_one_k_point_ev": 0.515, "largest_force_left_ev_angstrom": 0.125, "structure_from_learned_potential": {"lattice_angstrom": [[9.567, 5.524, 0.0], [-9.567, 5.524, 0.0], [0.0, 0.0, 48.243]], "sites_fractional": [["Ga", 0.9965, 0.505, 0.5866], ["Ga", 0.1713, 0.83, 0.5822], ["Ga", 0.9953, 0.9903, 0.5837], ["Ga", 0.1648, 0.3323, 0.582], ["Ga", 0.3548, 0.6736, 0.5783], ["Ga", 0.3389, 0.1665, 0.5811], ["Ga", 0.5011, 0.4968, 0.5804], ["Ga", 0.6753, 0.8287, 0.5821], ["Ga", 0.5046, 0.9972, 0.5795], ["Ga", 0.6683, 0.3308, 0.5796], ["Ga", 0.8459, 0.6658, 0.5814], ["Ga", 0.835, 0.1658, 0.5765], ["N", 0.1759, 0.6643, 0.5713], ["N", 0.3366, 0.9997, 0.5689], ["N", 0.1674, 0.1647, 0.5706], ["N", 0.3327, 0.4967, 0.5683], ["N", 0.5101, 0.8392, 0.5655], ["N", 0.5012, 0.3311, 0.5679], ["N", 0.6734, 0.66, 0.5684], ["N", 0.8363, 0.9992, 0.5669], ["N", 0.6661, 0.1651, 0.5668], ["N", 0.8324, 0.4923, 0.5671], ["N", 0.0102, 0.8355, 0.5681], ["N", 0.0038, 0.3398, 0.5692], ["Ga", 0.1666, 0.6656, 0.5287], ["Ga", 0.3333, 0.9997, 0.5278], ["Ga", 0.1658, 0.1657, 0.5286], ["Ga", 0.3328, 0.499, 0.5273], ["Ga", 0.5018, 0.8345, 0.5262], ["Ga", 0.5004, 0.3333, 0.5273], ["Ga", 0.6682, 0.6662, 0.528], ["Ga", 0.8336, 0.9987, 0.5272], ["Ga", 0.6661, 0.1666, 0.5267], ["Ga", 0.8337, 0.4992, 0.5275], ["Ga", 0.0012, 0.8342, 0.5279], ["Ga", 0.0015, 0.3361, 0.5281], ["N", 0.0, 0.5, 0.5145], ["N", 0.1667, 0.8333, 0.5145], ["N", 0.0, 0.0, 0.5145], ["N", 0.1667, 0.3333, 0.5145], ["N", 0.3333, 0.6667, 0.5145], ["N", 0.3333, 0.1667, 0.5145], ["N", 0.5, 0.5, 0.5145], ["N", 0.6667, 0.8333, 0.5145], ["N", 0.5, 0.0, 0.5145], ["N", 0.6667, 0.3333, 0.5145], ["N", 0.8333, 0.6667, 0.5145], ["N", 0.8333, 0.1667, 0.5145], ["Ga", 0.0, 0.5, 0.4739], ["Ga", 0.1667, 0.8333, 0.4739], ["Ga", 0.0, 0.0, 0.4739], ["Ga", 0.1667, 0.3333, 0.4739], ["Ga", 0.3333, 0.6667, 0.4739], ["Ga", 0.3333, 0.1667, 0.4739], ["Ga", 0.5, 0.5, 0.4739], ["Ga", 0.6667, 0.8333, 0.4739], ["Ga", 0.5, 0.0, 0.4739], ["Ga", 0.6667, 0.3333, 0.4739], ["Ga", 0.8333, 0.6667, 0.4739], ["Ga", 0.8333, 0.1667, 0.4739], ["N", 0.1667, 0.6667, 0.4607], ["N", 0.3333, 1.0, 0.4607], ["N", 0.1667, 0.1667, 0.4607], ["N", 0.3333, 0.5, 0.4607], ["N", 0.5, 0.8333, 0.4607], ["N", 0.5, 0.3333, 0.4607], ["N", 0.6667, 0.6667, 0.4607], ["N", 0.8333, 1.0, 0.4607], ["N", 0.6667, 0.1667, 0.4607], ["N", 0.8333, 0.5, 0.4607], ["N", 0.0, 0.8333, 0.4607], ["N", 1.0, 0.3333, 0.4607], ["Ga", 0.1667, 0.6667, 0.4201], ["Ga", 0.3333, 1.0, 0.4201], ["Ga", 0.1667, 0.1667, 0.4201], ["Ga", 0.3333, 0.5, 0.4201], ["Ga", 0.5, 0.8333, 0.4201], ["Ga", 0.5, 0.3333, 0.4201], ["Ga", 0.6667, 0.6667, 0.4201], ["Ga", 0.8333, 1.0, 0.4201], ["Ga", 0.6667, 0.1667, 0.4201], ["Ga", 0.8333, 0.5, 0.4201], ["Ga", 0.0, 0.8333, 0.4201], ["Ga", 1.0, 0.3333, 0.4201], ["N", 0.0, 0.5, 0.4068], ["N", 0.1667, 0.8333, 0.4068], ["N", 0.0, 0.0, 0.4068], ["N", 0.1667, 0.3333, 0.4068], ["N", 0.3333, 0.6667, 0.4068], ["N", 0.3333, 0.1667, 0.4068], ["N", 0.5, 0.5, 0.4068], ["N", 0.6667, 0.8333, 0.4068], ["N", 0.5, 0.0, 0.4068], ["N", 0.6667, 0.3333, 0.4068], ["N", 0.8333, 0.6667, 0.4068], ["N", 0.8333, 0.1667, 0.4068], ["Ga", 0.0, 0.5, 0.3662], ["Ga", 0.1667, 0.8333, 0.3662], ["Ga", 0.0, 0.0, 0.3662], ["Ga", 0.1667, 0.3333, 0.3662], ["Ga", 0.3333, 0.6667, 0.3662], ["Ga", 0.3333, 0.1667, 0.3662], ["Ga", 0.5, 0.5, 0.3662], ["Ga", 0.6667, 0.8333, 0.3662], ["Ga", 0.5, 0.0, 0.3662], ["Ga", 0.6667, 0.3333, 0.3662], ["Ga", 0.8333, 0.6667, 0.3662], ["Ga", 0.8333, 0.1667, 0.3662], ["N", 0.1667, 0.6667, 0.353], ["N", 0.3333, 1.0, 0.353], ["N", 0.1667, 0.1667, 0.353], ["N", 0.3333, 0.5, 0.353], ["N", 0.5, 0.8333, 0.353], ["N", 0.5, 0.3333, 0.353], ["N", 0.6667, 0.6667, 0.353], ["N", 0.8333, 1.0, 0.353], ["N", 0.6667, 0.1667, 0.353], ["N", 0.8333, 0.5, 0.353], ["N", 0.0, 0.8333, 0.353], ["N", 1.0, 0.3333, 0.353], ["H", 0.3333, 1.0, 0.3318], ["H", 0.1667, 0.1667, 0.3318], ["H", 0.3333, 0.5, 0.3318], ["H", 0.5, 0.8333, 0.3318], ["H", 0.6667, 0.6667, 0.3318], ["H", 0.6667, 0.1667, 0.3318], ["H", 0.8333, 0.5, 0.3318], ["H", 0.0, 0.8333, 0.3318], ["H", 1.0, 0.3333, 0.3318], ["Ga", 0.0046, 0.5077, 0.9983], ["Ga", 0.1661, 0.8349, 0.0019], ["Ga", 0.9975, 0.003, 0.9977], ["Ga", 0.1656, 0.3323, 0.0061], ["Ga", 0.3339, 0.6701, 0.0003], ["Ga", 0.3343, 0.1692, 0.0015], ["Ga", 0.5052, 0.5039, 0.0006], ["Ga", 0.6696, 0.8385, 0.9993], ["Ga", 0.4952, 0.9967, 0.997], ["Ga", 0.6701, 0.3343, 0.0023], ["Ga", 0.8363, 0.6684, 0.0005], ["Ga", 0.8302, 0.1653, 0.0003], ["N", 0.1675, 0.6674, 0.0149], ["N", 0.3353, 0.0036, 0.0132], ["N", 0.1661, 0.1661, 0.0141], ["N", 0.3347, 0.5006, 0.0125], ["N", 0.5018, 0.8355, 0.0126], ["N", 0.5025, 0.3363, 0.0136], ["N", 0.6668, 0.671, 0.0136], ["N", 0.834, 0.0029, 0.0134], ["N", 0.6637, 0.1636, 0.0135], ["N", 0.8372, 0.4999, 0.0135], ["N", 0.0007, 0.8398, 0.0132], ["N", 0.9986, 0.3352, 0.0119], ["Ga", 0.1665, 0.6664, 0.0543], ["Ga", 0.3345, 0.0001, 0.0537], ["Ga", 0.166, 0.1644, 0.0546], ["Ga", 0.3352, 0.5019, 0.0543], ["Ga", 0.501, 0.8346, 0.0532], ["Ga", 0.5005, 0.3338, 0.0542], ["Ga", 0.6673, 0.668, 0.0538], ["Ga", 0.8335, 0.9999, 0.0536], ["Ga", 0.6654, 0.1651, 0.0537], ["Ga", 0.8345, 0.5005, 0.0539], ["Ga", 0.0001, 0.8345, 0.0536], ["Ga", 0.9979, 0.3339, 0.054], ["N", 0.0, 0.5, 0.0671], ["N", 0.1667, 0.8333, 0.0671], ["N", 0.0, 0.0, 0.0671], ["N", 0.1667, 0.3333, 0.0671], ["N", 0.3333, 0.6667, 0.0671], ["N", 0.3333, 0.1667, 0.0671], ["N", 0.5, 0.5, 0.0671], ["N", 0.6667, 0.8333, 0.0671], ["N", 0.5, 0.0, 0.0671], ["N", 0.6667, 0.3333, 0.0671], ["N", 0.8333, 0.6667, 0.0671], ["N", 0.8333, 0.1667, 0.0671], ["Ga", 0.0, 0.5, 0.1077], ["Ga", 0.1667, 0.8333, 0.1077], ["Ga", 0.0, 0.0, 0.1077], ["Ga", 0.1667, 0.3333, 0.1077], ["Ga", 0.3333, 0.6667, 0.1077], ["Ga", 0.3333, 0.1667, 0.1077], ["Ga", 0.5, 0.5, 0.1077], ["Ga", 0.6667, 0.8333, 0.1077], ["Ga", 0.5, 0.0, 0.1077], ["Ga", 0.6667, 0.3333, 0.1077], ["Ga", 0.8333, 0.6667, 0.1077], ["Ga", 0.8333, 0.1667, 0.1077], ["N", 0.1667, 0.6667, 0.1209], ["N", 0.3333, 1.0, 0.1209], ["N", 0.1667, 0.1667, 0.1209], ["N", 0.3333, 0.5, 0.1209], ["N", 0.5, 0.8333, 0.1209], ["N", 0.5, 0.3333, 0.1209], ["N", 0.6667, 0.6667, 0.1209], ["N", 0.8333, 1.0, 0.1209], ["N", 0.6667, 0.1667, 0.1209], ["N", 0.8333, 0.5, 0.1209], ["N", 0.0, 0.8333, 0.1209], ["N", 1.0, 0.3333, 0.1209], ["Ga", 0.1667, 0.6667, 0.1615], ["Ga", 0.3333, 1.0, 0.1615], ["Ga", 0.1667, 0.1667, 0.1615], ["Ga", 0.3333, 0.5, 0.1615], ["Ga", 0.5, 0.8333, 0.1615], ["Ga", 0.5, 0.3333, 0.1615], ["Ga", 0.6667, 0.6667, 0.1615], ["Ga", 0.8333, 1.0, 0.1615], ["Ga", 0.6667, 0.1667, 0.1615], ["Ga", 0.8333, 0.5, 0.1615], ["Ga", 0.0, 0.8333, 0.1615], ["Ga", 1.0, 0.3333, 0.1615], ["N", 0.0, 0.5, 0.1748], ["N", 0.1667, 0.8333, 0.1748], ["N", 0.0, 0.0, 0.1748], ["N", 0.1667, 0.3333, 0.1748], ["N", 0.3333, 0.6667, 0.1748], ["N", 0.3333, 0.1667, 0.1748], ["N", 0.5, 0.5, 0.1748], ["N", 0.6667, 0.8333, 0.1748], ["N", 0.5, 0.0, 0.1748], ["N", 0.6667, 0.3333, 0.1748], ["N", 0.8333, 0.6667, 0.1748], ["N", 0.8333, 0.1667, 0.1748], ["Ga", 0.0, 0.5, 0.2153], ["Ga", 0.1667, 0.8333, 0.2153], ["Ga", 0.0, 0.0, 0.2153], ["Ga", 0.1667, 0.3333, 0.2153], ["Ga", 0.3333, 0.6667, 0.2153], ["Ga", 0.3333, 0.1667, 0.2153], ["Ga", 0.5, 0.5, 0.2153], ["Ga", 0.6667, 0.8333, 0.2153], ["Ga", 0.5, 0.0, 0.2153], ["Ga", 0.6667, 0.3333, 0.2153], ["Ga", 0.8333, 0.6667, 0.2153], ["Ga", 0.8333, 0.1667, 0.2153], ["N", 0.1667, 0.6667, 0.2286], ["N", 0.3333, 1.0, 0.2286], ["N", 0.1667, 0.1667, 0.2286], ["N", 0.3333, 0.5, 0.2286], ["N", 0.5, 0.8333, 0.2286], ["N", 0.5, 0.3333, 0.2286], ["N", 0.6667, 0.6667, 0.2286], ["N", 0.8333, 1.0, 0.2286], ["N", 0.6667, 0.1667, 0.2286], ["N", 0.8333, 0.5, 0.2286], ["N", 0.0, 0.8333, 0.2286], ["N", 1.0, 0.3333, 0.2286], ["H", 0.3333, 1.0, 0.2498], ["H", 0.1667, 0.1667, 0.2498], ["H", 0.3333, 0.5, 0.2498], ["H", 0.5, 0.8333, 0.2498], ["H", 0.6667, 0.6667, 0.2498], ["H", 0.6667, 0.1667, 0.2498], ["H", 0.8333, 0.5, 0.2498], ["H", 0.0, 0.8333, 0.2498], ["H", 1.0, 0.3333, 0.2498], ["Ga", 0.5579, 0.2535, 0.8487], ["O", 0.863, 0.8407, 0.8724], ["O", 0.0427, 0.538, 0.9608], ["O", 0.3888, 0.1267, 0.7108], ["Si", 0.0212, 0.3613, 0.7358], ["Ga", 0.262, 0.3943, 0.7629], ["O", 0.2265, 0.2293, 0.8281], ["O", 0.1598, 0.4405, 0.8475], ["Ga", 0.22, 0.6997, 0.7574], ["O", 0.6819, 0.1973, 0.9169], ["Ga", 0.1838, 0.0545, 0.8464], ["O", 0.3247, 0.0069, 0.7699], ["Ga", 0.3844, 0.957, 0.8619], ["O", 0.6943, 0.679, 0.9121], ["O", 0.3991, 0.7624, 0.7694], ["O", 0.418, 0.6295, 0.8314], ["O", 0.471, 0.457, 0.8061], ["O", 0.5376, 0.1449, 0.658], ["O", 0.8443, 0.8594, 0.6091], ["N", 0.003, 0.0556, 0.9601], ["Ga", 0.9519, 0.5798, 0.6449], ["Si", 0.3508, 0.1647, 0.9004], ["Ga", 0.4571, 0.0673, 0.7982], ["Ga", 0.1664, 0.1238, 0.9421], ["O", 0.6344, 0.9111, 0.6762], ["O", 0.2493, 0.2152, 0.675], ["O", 0.1126, 0.0353, 0.6241], ["O", 0.182, 0.8212, 0.965], ["O", 0.4805, 0.9388, 0.8928], ["O", 0.3833, 0.2016, 0.6219], ["O", 0.6482, 0.3026, 0.9632], ["N", 0.5142, 0.0168, 0.958], ["O", 0.1399, 0.5171, 0.7462], ["N", 0.1831, 0.8663, 0.8641], ["N", 0.6594, 0.1688, 0.7961], ["Si", 0.8018, 0.0229, 0.6812], ["N", 0.9761, 0.9678, 0.7677], ["O", 0.2277, 0.7431, 0.9203], ["Ga", 0.697, 0.0767, 0.8268], ["O", 0.3319, 0.207, 0.9635], ["Si", 0.5574, 0.8623, 0.7585], ["O", 0.9169, 0.5864, 0.7314], ["O", 0.4411, 0.6407, 0.6581], ["O", 0.6538, 0.7398, 0.8029], ["O", 0.4589, 0.4774, 0.618], ["O", 0.8248, 0.1555, 0.6145], ["Ga", 0.6776, 0.0763, 0.8904], ["O", 0.518, 0.9906, 0.6184], ["N", 0.5667, 0.0008, 0.7398], ["O", 0.0833, 0.743, 0.771], ["O", 0.9736, 0.7883, 0.9151], ["Si", 0.7819, 0.5727, 0.8456], ["O", 0.2594, 0.8224, 0.7257], ["O", 0.8234, 0.1685, 0.6646], ["O", 0.6999, 0.8453, 0.9606], ["O", 0.4594, 0.9618, 0.8278], ["O", 0.4491, 0.2183, 0.8143], ["Si", 0.8357, 0.7217, 0.8955], ["O", 0.5383, 0.7386, 0.6101], ["O", 0.8121, 0.4972, 0.6721], ["O", 0.9911, 0.4481, 0.6268], ["N", 0.2322, 0.9629, 0.6694], ["Ga", 0.1383, 0.8289, 0.9014], ["O", 0.6562, 0.1618, 0.8584], ["O", 0.8634, 0.0503, 0.7114], ["O", 0.293, 0.0103, 0.9171], ["Si", 0.5316, 0.2738, 0.6409], ["O", 0.5307, 0.38, 0.6621], ["Si", 0.1816, 0.683, 0.9528], ["Ga", 0.509, 0.3411, 0.9483], ["Ga", 0.3875, 0.9642, 0.6463], ["O", 0.6224, 0.7634, 0.7463], ["Ga", 0.1256, 0.9394, 0.7772], ["O", 0.6322, 0.6025, 0.7073], ["N", 0.8156, 0.0316, 0.9022], ["O", 0.6612, 0.3073, 0.6193], ["Ga", 0.1073, 0.7559, 0.831], ["Si", 0.527, 0.6266, 0.7261], ["N", 0.6917, 0.6711, 0.6471], ["Si", 0.125, 0.915, 0.6411], ["Si", 0.3576, 0.2936, 0.8053], ["O", 0.1562, 0.9384, 0.8153], ["O", 0.7004, 0.9569, 0.7779], ["O", 0.3202, 0.678, 0.9628], ["O", 0.8746, 0.9619, 0.6601], ["Si", 0.5334, 0.6284, 0.6334], ["O", 0.9178, 0.668, 0.8275], ["O", 0.1389, 0.3005, 0.6229], ["Si", 0.2504, 0.5517, 0.8231], ["Ga", 0.0088, 0.0713, 0.7351], ["Ga", 0.2348, 0.2206, 0.6386], ["O", 0.9531, 0.6393, 0.6095], ["O", 0.4912, 0.294, 0.9127], ["Si", 0.4819, 0.7703, 0.6791], ["Ga", 0.8383, 0.0154, 0.9404], ["Ga", 0.7885, 0.8202, 0.7762], ["O", 0.2187, 0.4523, 0.7955], ["O", 0.1144, 0.0226, 0.7134], ["Ga", 0.6917, 0.6774, 0.9489], ["O", 0.5283, 0.506, 0.9617], ["Ga", 0.0673, 0.2617, 0.836], ["Ga", 0.2107, 0.7995, 0.6902], ["O", 0.0177, 0.0924, 0.8568], ["O", 0.9681, 0.7963, 0.6501], ["Si", 0.8367, 0.8235, 0.6421], ["O", 0.9762, 0.3737, 0.7043], ["O", 0.4483, 0.6993, 0.7088], ["N", 0.3791, 0.1425, 0.8664], ["O", 0.2151, 0.1821, 0.9068], ["Ga", 0.7198, 0.1268, 0.762], ["O", 0.8241, 0.6517, 0.964], ["O", 0.1086, 0.2752, 0.7382], ["O", 0.7384, 0.9742, 0.8504], ["O", 0.8862, 0.2742, 0.7548], ["O", 0.3753, 0.828, 0.6709], ["Ga", 0.818, 0.3467, 0.807], ["Ga", 0.405, 0.0101, 0.7352], ["O", 0.2892, 0.2496, 0.7753], ["Si", 0.5488, 0.611, 0.821], ["O", 0.1971, 0.6645, 0.8189], ["Ga", 0.6701, 0.5434, 0.676], ["Ga", 0.9344, 0.5104, 0.7009], ["O", 0.8058, 0.6654, 0.7698], ["Ga", 0.9711, 0.2797, 0.6374], ["O", 0.825, 0.5896, 0.8783], ["O", 0.8971, 0.2401, 0.8223], ["O", 0.2134, 0.8627, 0.6215], ["Si", 0.6614, 0.1678, 0.949], ["Si", 0.8595, 0.985, 0.8712], ["Si", 0.2494, 0.0939, 0.6942], ["Ga", 0.6789, 0.1369, 0.6362], ["O", 0.6443, 0.5902, 0.8447], ["O", 0.4117, 0.494, 0.7415], ["O", 0.7249, 0.4074, 0.8359], ["O", 0.7979, 0.156, 0.9614], ["O", 0.0764, 0.6378, 0.6756], ["Ga", 0.401, 0.9237, 0.9281], ["O", 0.8939, 0.4869, 0.7834], ["Si", 0.9143, 0.615, 0.7645]]}, "structure_after_r2scan": {"lattice_angstrom": [[9.567, 5.524, 0.0], [-9.567, 5.524, 0.0], [0.0, 0.0, 48.243]], "sites_fractional": [["Ga", 0.9942, 0.5046, 0.5871], ["Ga", 0.1685, 0.8296, 0.5824], ["Ga", 0.9915, 0.9896, 0.5845], ["Ga", 0.1617, 0.3321, 0.5822], ["Ga", 0.3569, 0.6743, 0.58], ["Ga", 0.3355, 0.1653, 0.5813], ["Ga", 0.4965, 0.4944, 0.5807], ["Ga", 0.6726, 0.8271, 0.5825], ["Ga", 0.5021, 0.9966, 0.5798], ["Ga", 0.6658, 0.3303, 0.5801], ["Ga", 0.8424, 0.6631, 0.5812], ["Ga", 0.8318, 0.1654, 0.5769], ["N", 0.1753, 0.6643, 0.5718], ["N", 0.3343, 0.9991, 0.5689], ["N", 0.1652, 0.1647, 0.5704], ["N", 0.33, 0.4962, 0.5681], ["N", 0.5098, 0.8401, 0.5655], ["N", 0.4986, 0.33, 0.5679], ["N", 0.67, 0.6581, 0.5687], ["N", 0.8351, 0.9999, 0.567], ["N", 0.6633, 0.1649, 0.5669], ["N", 0.8306, 0.4907, 0.567], ["N", 0.0065, 0.8348, 0.5683], ["N", 0.0009, 0.339, 0.5692], ["Ga", 0.167, 0.6654, 0.5292], ["Ga", 0.3333, 0.9998, 0.528], ["Ga", 0.1656, 0.1659, 0.5288], ["Ga", 0.3323, 0.4992, 0.5276], ["Ga", 0.5017, 0.8346, 0.5264], ["Ga", 0.5003, 0.3333, 0.5275], ["Ga", 0.6677, 0.6659, 0.5282], ["Ga", 0.8335, 0.9989, 0.5274], ["Ga", 0.6657, 0.1665, 0.5269], ["Ga", 0.8334, 0.4987, 0.5275], ["Ga", 0.0009, 0.8343, 0.5281], ["Ga", 0.0012, 0.336, 0.5284], ["N", 0.0, 0.5, 0.5145], ["N", 0.1667, 0.8333, 0.5145], ["N", 0.0, 0.0, 0.5145], ["N", 0.1667, 0.3333, 0.5145], ["N", 0.3333, 0.6667, 0.5145], ["N", 0.3333, 0.1667, 0.5145], ["N", 0.5, 0.5, 0.5145], ["N", 0.6667, 0.8333, 0.5145], ["N", 0.5, 0.0, 0.5145], ["N", 0.6667, 0.3333, 0.5145], ["N", 0.8333, 0.6667, 0.5145], ["N", 0.8333, 0.1667, 0.5145], ["Ga", 0.0, 0.5, 0.4739], ["Ga", 0.1667, 0.8333, 0.4739], ["Ga", 0.0, 0.0, 0.4739], ["Ga", 0.1667, 0.3333, 0.4739], ["Ga", 0.3333, 0.6667, 0.4739], ["Ga", 0.3333, 0.1667, 0.4739], ["Ga", 0.5, 0.5, 0.4739], ["Ga", 0.6667, 0.8333, 0.4739], ["Ga", 0.5, 0.0, 0.4739], ["Ga", 0.6667, 0.3333, 0.4739], ["Ga", 0.8333, 0.6667, 0.4739], ["Ga", 0.8333, 0.1667, 0.4739], ["N", 0.1667, 0.6667, 0.4607], ["N", 0.3333, 1.0, 0.4607], ["N", 0.1667, 0.1667, 0.4607], ["N", 0.3333, 0.5, 0.4607], ["N", 0.5, 0.8333, 0.4607], ["N", 0.5, 0.3333, 0.4607], ["N", 0.6667, 0.6667, 0.4607], ["N", 0.8333, 1.0, 0.4607], ["N", 0.6667, 0.1667, 0.4607], ["N", 0.8333, 0.5, 0.4607], ["N", 0.0, 0.8333, 0.4607], ["N", 1.0, 0.3333, 0.4607], ["Ga", 0.1667, 0.6667, 0.4201], ["Ga", 0.3333, 1.0, 0.4201], ["Ga", 0.1667, 0.1667, 0.4201], ["Ga", 0.3333, 0.5, 0.4201], ["Ga", 0.5, 0.8333, 0.4201], ["Ga", 0.5, 0.3333, 0.4201], ["Ga", 0.6667, 0.6667, 0.4201], ["Ga", 0.8333, 1.0, 0.4201], ["Ga", 0.6667, 0.1667, 0.4201], ["Ga", 0.8333, 0.5, 0.4201], ["Ga", 0.0, 0.8333, 0.4201], ["Ga", 1.0, 0.3333, 0.4201], ["N", 0.0, 0.5, 0.4068], ["N", 0.1667, 0.8333, 0.4068], ["N", 0.0, 0.0, 0.4068], ["N", 0.1667, 0.3333, 0.4068], ["N", 0.3333, 0.6667, 0.4068], ["N", 0.3333, 0.1667, 0.4068], ["N", 0.5, 0.5, 0.4068], ["N", 0.6667, 0.8333, 0.4068], ["N", 0.5, 0.0, 0.4068], ["N", 0.6667, 0.3333, 0.4068], ["N", 0.8333, 0.6667, 0.4068], ["N", 0.8333, 0.1667, 0.4068], ["Ga", 0.0, 0.5, 0.3662], ["Ga", 0.1667, 0.8333, 0.3662], ["Ga", 0.0, 0.0, 0.3662], ["Ga", 0.1667, 0.3333, 0.3662], ["Ga", 0.3333, 0.6667, 0.3662], ["Ga", 0.3333, 0.1667, 0.3662], ["Ga", 0.5, 0.5, 0.3662], ["Ga", 0.6667, 0.8333, 0.3662], ["Ga", 0.5, 0.0, 0.3662], ["Ga", 0.6667, 0.3333, 0.3662], ["Ga", 0.8333, 0.6667, 0.3662], ["Ga", 0.8333, 0.1667, 0.3662], ["N", 0.1667, 0.6667, 0.353], ["N", 0.3333, 1.0, 0.353], ["N", 0.1667, 0.1667, 0.353], ["N", 0.3333, 0.5, 0.353], ["N", 0.5, 0.8333, 0.353], ["N", 0.5, 0.3333, 0.353], ["N", 0.6667, 0.6667, 0.353], ["N", 0.8333, 1.0, 0.353], ["N", 0.6667, 0.1667, 0.353], ["N", 0.8333, 0.5, 0.353], ["N", 0.0, 0.8333, 0.353], ["N", 1.0, 0.3333, 0.353], ["H", 0.3333, 1.0, 0.3318], ["H", 0.1667, 0.1667, 0.3318], ["H", 0.3333, 0.5, 0.3318], ["H", 0.5, 0.8333, 0.3318], ["H", 0.6667, 0.6667, 0.3318], ["H", 0.6667, 0.1667, 0.3318], ["H", 0.8333, 0.5, 0.3318], ["H", 0.0, 0.8333, 0.3318], ["H", 1.0, 0.3333, 0.3318], ["Ga", 0.0027, 0.5071, 0.9983], ["Ga", 0.1639, 0.8343, 0.0021], ["Ga", 0.9952, 0.0026, 0.9975], ["Ga", 0.1638, 0.3311, 0.0054], ["Ga", 0.3315, 0.6697, 0.0], ["Ga", 0.3323, 0.1685, 0.0013], ["Ga", 0.5033, 0.5028, 0.0003], ["Ga", 0.668, 0.8375, 0.9992], ["Ga", 0.4929, 0.9962, 0.9967], ["Ga", 0.6681, 0.3336, 0.0018], ["Ga", 0.834, 0.6678, 0.0002], ["Ga", 0.8276, 0.1646, 0.9999], ["N", 0.1657, 0.6669, 0.0151], ["N", 0.3334, 0.0031, 0.0133], ["N", 0.1643, 0.1655, 0.0141], ["N", 0.3329, 0.5001, 0.0124], ["N", 0.5, 0.8351, 0.0124], ["N", 0.5009, 0.3356, 0.0136], ["N", 0.6649, 0.67, 0.0137], ["N", 0.8322, 0.0028, 0.0134], ["N", 0.6618, 0.1633, 0.0135], ["N", 0.8352, 0.4994, 0.0134], ["N", 0.9982, 0.8389, 0.0132], ["N", 0.997, 0.3343, 0.0118], ["Ga", 0.1663, 0.6664, 0.0543], ["Ga", 0.3344, 0.0002, 0.0535], ["Ga", 0.1658, 0.1645, 0.0544], ["Ga", 0.3348, 0.5017, 0.0539], ["Ga", 0.5008, 0.8346, 0.053], ["Ga", 0.5004, 0.3338, 0.054], ["Ga", 0.667, 0.6679, 0.0536], ["Ga", 0.8333, 0.9999, 0.0534], ["Ga", 0.6651, 0.1651, 0.0535], ["Ga", 0.8342, 0.5004, 0.0536], ["Ga", 0.9996, 0.8344, 0.0534], ["Ga", 0.9978, 0.3338, 0.0537], ["N", 0.0, 0.5, 0.0671], ["N", 0.1667, 0.8333, 0.0671], ["N", 0.0, 0.0, 0.0671], ["N", 0.1667, 0.3333, 0.0671], ["N", 0.3333, 0.6667, 0.0671], ["N", 0.3333, 0.1667, 0.0671], ["N", 0.5, 0.5, 0.0671], ["N", 0.6667, 0.8333, 0.0671], ["N", 0.5, 0.0, 0.0671], ["N", 0.6667, 0.3333, 0.0671], ["N", 0.8333, 0.6667, 0.0671], ["N", 0.8333, 0.1667, 0.0671], ["Ga", 0.0, 0.5, 0.1077], ["Ga", 0.1667, 0.8333, 0.1077], ["Ga", 0.0, 0.0, 0.1077], ["Ga", 0.1667, 0.3333, 0.1077], ["Ga", 0.3333, 0.6667, 0.1077], ["Ga", 0.3333, 0.1667, 0.1077], ["Ga", 0.5, 0.5, 0.1077], ["Ga", 0.6667, 0.8333, 0.1077], ["Ga", 0.5, 0.0, 0.1077], ["Ga", 0.6667, 0.3333, 0.1077], ["Ga", 0.8333, 0.6667, 0.1077], ["Ga", 0.8333, 0.1667, 0.1077], ["N", 0.1667, 0.6667, 0.1209], ["N", 0.3333, 1.0, 0.1209], ["N", 0.1667, 0.1667, 0.1209], ["N", 0.3333, 0.5, 0.1209], ["N", 0.5, 0.8333, 0.1209], ["N", 0.5, 0.3333, 0.1209], ["N", 0.6667, 0.6667, 0.1209], ["N", 0.8333, 1.0, 0.1209], ["N", 0.6667, 0.1667, 0.1209], ["N", 0.8333, 0.5, 0.1209], ["N", 0.0, 0.8333, 0.1209], ["N", 1.0, 0.3333, 0.1209], ["Ga", 0.1667, 0.6667, 0.1615], ["Ga", 0.3333, 1.0, 0.1615], ["Ga", 0.1667, 0.1667, 0.1615], ["Ga", 0.3333, 0.5, 0.1615], ["Ga", 0.5, 0.8333, 0.1615], ["Ga", 0.5, 0.3333, 0.1615], ["Ga", 0.6667, 0.6667, 0.1615], ["Ga", 0.8333, 1.0, 0.1615], ["Ga", 0.6667, 0.1667, 0.1615], ["Ga", 0.8333, 0.5, 0.1615], ["Ga", 0.0, 0.8333, 0.1615], ["Ga", 1.0, 0.3333, 0.1615], ["N", 0.0, 0.5, 0.1748], ["N", 0.1667, 0.8333, 0.1748], ["N", 0.0, 0.0, 0.1748], ["N", 0.1667, 0.3333, 0.1748], ["N", 0.3333, 0.6667, 0.1748], ["N", 0.3333, 0.1667, 0.1748], ["N", 0.5, 0.5, 0.1748], ["N", 0.6667, 0.8333, 0.1748], ["N", 0.5, 0.0, 0.1748], ["N", 0.6667, 0.3333, 0.1748], ["N", 0.8333, 0.6667, 0.1748], ["N", 0.8333, 0.1667, 0.1748], ["Ga", 0.0, 0.5, 0.2153], ["Ga", 0.1667, 0.8333, 0.2153], ["Ga", 0.0, 0.0, 0.2153], ["Ga", 0.1667, 0.3333, 0.2153], ["Ga", 0.3333, 0.6667, 0.2153], ["Ga", 0.3333, 0.1667, 0.2153], ["Ga", 0.5, 0.5, 0.2153], ["Ga", 0.6667, 0.8333, 0.2153], ["Ga", 0.5, 0.0, 0.2153], ["Ga", 0.6667, 0.3333, 0.2153], ["Ga", 0.8333, 0.6667, 0.2153], ["Ga", 0.8333, 0.1667, 0.2153], ["N", 0.1667, 0.6667, 0.2286], ["N", 0.3333, 1.0, 0.2286], ["N", 0.1667, 0.1667, 0.2286], ["N", 0.3333, 0.5, 0.2286], ["N", 0.5, 0.8333, 0.2286], ["N", 0.5, 0.3333, 0.2286], ["N", 0.6667, 0.6667, 0.2286], ["N", 0.8333, 1.0, 0.2286], ["N", 0.6667, 0.1667, 0.2286], ["N", 0.8333, 0.5, 0.2286], ["N", 0.0, 0.8333, 0.2286], ["N", 1.0, 0.3333, 0.2286], ["H", 0.3333, 1.0, 0.2498], ["H", 0.1667, 0.1667, 0.2498], ["H", 0.3333, 0.5, 0.2498], ["H", 0.5, 0.8333, 0.2498], ["H", 0.6667, 0.6667, 0.2498], ["H", 0.6667, 0.1667, 0.2498], ["H", 0.8333, 0.5, 0.2498], ["H", 0.0, 0.8333, 0.2498], ["H", 1.0, 0.3333, 0.2498], ["Ga", 0.5442, 0.2502, 0.8481], ["O", 0.8498, 0.8375, 0.8717], ["O", 0.0373, 0.5374, 0.961], ["O", 0.3752, 0.1242, 0.7106], ["Si", 0.0086, 0.3584, 0.7348], ["Ga", 0.2463, 0.3905, 0.7629], ["O", 0.2135, 0.2281, 0.8278], ["O", 0.1457, 0.4386, 0.8476], ["Ga", 0.2057, 0.6959, 0.7577], ["O", 0.6767, 0.1955, 0.9165], ["Ga", 0.1714, 0.0538, 0.8462], ["O", 0.3105, 0.0043, 0.7698], ["Ga", 0.3705, 0.9542, 0.8615], ["O", 0.6832, 0.6743, 0.9117], ["O", 0.3853, 0.758, 0.7692], ["O", 0.4028, 0.6243, 0.831], ["O", 0.4561, 0.4538, 0.8051], ["O", 0.5285, 0.141, 0.6579], ["O", 0.8315, 0.8597, 0.6094], ["N", 0.0006, 0.0577, 0.9602], ["Ga", 0.9408, 0.5755, 0.6451], ["Si", 0.3398, 0.1646, 0.8997], ["Ga", 0.4447, 0.0659, 0.7977], ["Ga", 0.1624, 0.1191, 0.9416], ["O", 0.6203, 0.9062, 0.6755], ["O", 0.2352, 0.2133, 0.6748], ["O", 0.102, 0.033, 0.6234], ["O", 0.1753, 0.8198, 0.9651], ["O", 0.469, 0.9414, 0.8926], ["O", 0.3752, 0.197, 0.6218], ["O", 0.6437, 0.3006, 0.963], ["N", 0.5065, 0.0161, 0.9577], ["O", 0.126, 0.5138, 0.7457], ["N", 0.1705, 0.8614, 0.8641], ["N", 0.6467, 0.1673, 0.7958], ["Si", 0.7879, 0.0159, 0.6817], ["N", 0.9621, 0.9639, 0.7678], ["O", 0.2186, 0.7431, 0.9203], ["Ga", 0.6856, 0.0773, 0.8267], ["O", 0.3276, 0.2063, 0.9636], ["Si", 0.5434, 0.8596, 0.7582], ["O", 0.9025, 0.5851, 0.7309], ["O", 0.426, 0.6365, 0.6575], ["O", 0.6398, 0.7364, 0.8026], ["O", 0.4456, 0.4702, 0.618], ["O", 0.8168, 0.1559, 0.6148], ["Ga", 0.6677, 0.0731, 0.8895], ["O", 0.5094, 0.9853, 0.6186], ["N", 0.5518, 0.9983, 0.7397], ["O", 0.0692, 0.7404, 0.7708], ["O", 0.9608, 0.7855, 0.9145], ["Si", 0.7674, 0.5693, 0.8448], ["O", 0.2465, 0.819, 0.7256], ["O", 0.8134, 0.1629, 0.6649], ["O", 0.698, 0.8436, 0.9609], ["O", 0.4475, 0.9617, 0.8275], ["O", 0.4345, 0.2153, 0.814], ["Si", 0.8237, 0.7184, 0.8946], ["O", 0.5208, 0.7269, 0.6091], ["O", 0.8001, 0.4945, 0.672], ["O", 0.9835, 0.4454, 0.6271], ["N", 0.2205, 0.9619, 0.6691], ["Ga", 0.126, 0.8251, 0.901], ["O", 0.6448, 0.1624, 0.8582], ["O", 0.8463, 0.0416, 0.7121], ["O", 0.2783, 0.0105, 0.9174], ["Si", 0.5243, 0.2704, 0.6408], ["O", 0.519, 0.3746, 0.662], ["Si", 0.1756, 0.6824, 0.9525], ["Ga", 0.504, 0.3382, 0.9477], ["Ga", 0.3759, 0.9622, 0.6464], ["O", 0.6074, 0.7603, 0.7456], ["Ga", 0.1114, 0.9369, 0.7774], ["O", 0.6157, 0.599, 0.7067], ["N", 0.8064, 0.029, 0.9025], ["O", 0.6537, 0.3068, 0.6193], ["Ga", 0.0937, 0.7536, 0.831], ["Si", 0.5111, 0.6226, 0.726], ["N", 0.678, 0.666, 0.6467], ["Si", 0.1135, 0.9127, 0.641], ["Si", 0.343, 0.2901, 0.8048], ["O", 0.1418, 0.9362, 0.8154], ["O", 0.6877, 0.9544, 0.7772], ["O", 0.3138, 0.6772, 0.9628], ["O", 0.8616, 0.9556, 0.6608], ["Si", 0.5185, 0.6212, 0.6335], ["O", 0.9042, 0.666, 0.8271], ["O", 0.1292, 0.2967, 0.6227], ["Si", 0.2352, 0.5484, 0.8228], ["Ga", 0.9952, 0.067, 0.7356], ["Ga", 0.2278, 0.2193, 0.6384], ["O", 0.9445, 0.6358, 0.6098], ["O", 0.4827, 0.2903, 0.9122], ["Si", 0.4665, 0.7656, 0.6789], ["Ga", 0.8347, 0.0153, 0.9402], ["Ga", 0.7755, 0.8178, 0.7761], ["O", 0.2014, 0.4474, 0.7954], ["O", 0.0991, 0.0196, 0.7128], ["Ga", 0.687, 0.6757, 0.9483], ["O", 0.525, 0.5036, 0.9616], ["Ga", 0.0541, 0.2602, 0.8358], ["Ga", 0.1975, 0.7983, 0.6903], ["O", 0.0053, 0.0898, 0.8566], ["O", 0.9562, 0.7936, 0.6494], ["Si", 0.8235, 0.8192, 0.6422], ["O", 0.9701, 0.3743, 0.7027], ["O", 0.4319, 0.6941, 0.7084], ["N", 0.3656, 0.1394, 0.8659], ["O", 0.2078, 0.1869, 0.9069], ["Ga", 0.7065, 0.1244, 0.7619], ["O", 0.8189, 0.65, 0.9638], ["O", 0.0939, 0.2708, 0.7379], ["O", 0.7254, 0.9765, 0.8516], ["O", 0.8687, 0.2719, 0.7523], ["O", 0.361, 0.8239, 0.6705], ["Ga", 0.8037, 0.3448, 0.8066], ["Ga", 0.3903, 0.0065, 0.7352], ["O", 0.273, 0.245, 0.7749], ["Si", 0.5338, 0.6068, 0.8204], ["O", 0.1829, 0.6618, 0.8183], ["Ga", 0.6571, 0.5387, 0.6762], ["Ga", 0.9235, 0.5082, 0.701], ["O", 0.7911, 0.6615, 0.7697], ["Ga", 0.9625, 0.2773, 0.6381], ["O", 0.8117, 0.5858, 0.8775], ["O", 0.8844, 0.2384, 0.8218], ["O", 0.2041, 0.8619, 0.6215], ["Si", 0.6553, 0.1651, 0.9484], ["Si", 0.849, 0.9832, 0.8713], ["Si", 0.236, 0.0924, 0.6943], ["Ga", 0.669, 0.1268, 0.6372], ["O", 0.6283, 0.5847, 0.8443], ["O", 0.3965, 0.4897, 0.7414], ["O", 0.711, 0.4048, 0.835], ["O", 0.7906, 0.1524, 0.9615], ["O", 0.0641, 0.6369, 0.6754], ["Ga", 0.3908, 0.9261, 0.9277], ["O", 0.8838, 0.4843, 0.7828], ["Si", 0.9007, 0.6123, 0.7643]]}, "definitions": "The barrier for holes is the channel's valence edge less the insulator's, and that for electrons is the insulator's conduction edge less the channel's. By our own rule, the glass's valence edge passes over one filled level for every 20 anions, which in oxides usually puts it 0.2 to 0.7 eV under the highest, and with nitrogen can put it further. Its conduction edge passes over up to as many empty levels that are spread over fewer than ten atoms.", "run_times": ["r²SCAN and HSE06 on the channel's crystal (4 atoms): 11 s on 16 vCPUs (Intel Xeon).", "melt, quench and vibrations of the glass with PET-MAD, 6 runs (118 atoms): 1,770 to 1,941 s each on 4 vCPUs (Intel Xeon).", "r²SCAN relaxation of the glass in the DFT code, 6 runs (118 atoms): 139 to 835 s each on 16 vCPUs (AMD EPYC).", "levels of the glass in the DFT code, once with HSE06 and twice with dielectric-dependent PBE0, 6 runs (118 atoms): 294 to 612 s each on 16 vCPUs (AMD EPYC).", "melt and quench of the insulator on the channel with PET-MAD, 10 runs (307 atoms): 700 to 2,262 s each on 16 vCPUs (AMD EPYC, Intel Xeon).", "r²SCAN relaxation of the stack in the DFT code, 10 runs (397 atoms): 352 to 1,038 s each on 16 vCPUs (AMD EPYC)."]}